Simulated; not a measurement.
{"formula": "BaGa2Sn2", "space_group": "I4/mmm", "property": "plasma frequency and Fermi velocity", "method": {"name": "r²SCAN", "program": "The DFT code and BoltzTraP2 26.3.1", "known_error": "In our tests on 28 metals, its plasma frequencies missed the measured ones by 13% in the median and were mostly too high, most of all in the magnets Fe and FeSn, at 1.7 and 2.6 times the measured."}, "notes": ["BoltzTraP2 interpolated the bands from 330 irreducible k-points. The sums over the Fermi surface are at 300 K, without spin–orbit coupling. The plasma frequency is Drude's, unscreened. All electrons are taken to have one mean free path λ, which isn't calculated. Correlations that make electrons heavier are left out.", "The remaining notes are on the crystal's structure and ground state.", "r²SCAN puts grey tin, the reference for Sn, about 0.1 eV per atom too far below white tin, the metal (against the real difference in Mehl et al., arXiv:2010.07168). So a metal's formation energy can be about 0.1 eV too high for each Sn atom, as our fit to measured intermetallics also finds, with a wide scatter. That changes its energy above the hull only where elemental Sn is a competing phase."], "values": {"plasma_frequency_eV": 5.5, "rms_fermi_velocity_1e5_m_per_s": 9.75, "resistivity_times_mean_free_path_1e-16_ohm_m2": 16.9, "lowest_plasma_frequency_eV": 2.54, "highest_plasma_frequency_eV": 6.49, "resistivity_times_mean_free_path_along_best_axis_1e-16_ohm_m2": 12.7, "resistivity_times_mean_free_path_along_worst_axis_1e-16_ohm_m2": 49.3}, "structure": {"cell": {"a": 5.116, "c": 10.574}, "sites": [["Ba", "2a", 0, 0, 0], ["Ga", "4d", 0, 0.5, 0.25], ["Sn", "4e", 0, 0, 0.3625]], "relaxed_in": "r²SCAN", "starting_structure": "a calculated one from the Alexandria database"}, "ground_state": {"method": "r²SCAN", "program": "dft", "energy_above_hull_meV_per_atom": 52, "magnetic_order": "none"}, "notes_on_the_results": {"notes": ["The plasma frequency is 6.49 eV in the ab plane and 2.54 along c, with a root mean square of 5.50. On their own k-mesh, these sums have 0.34 states per eV and atom at the Fermi level.", "The resistivity times λ is 12.7 × 10⁻¹⁶ Ω m² in the ab plane and 49.3 along c, with a harmonic mean of 16.9.", "The remaining notes are on the crystal's structure and ground state.", "Another structure of this formula, one from Alexandria in space group I4/mmm too but with its atoms arranged differently, lies 18 meV per atom below the crystal."]}, "run_times": {"this_property": ["r²SCAN single point with band energies, 2 runs (5 atoms, 400 k-points): 17 s (bands at 66 k-points) and 24 s (bands at 153 k-points) on 4 vCPUs (Intel Xeon).", "r²SCAN single point with band energies, 3 runs (5 atoms, 400 k-points): from 6 s to 23 s (both of those: bands at 320 k-points) on 16 vCPUs, summing to 42 s.", "BoltzTraP2, band interpolation and Boltzmann transport, 3 runs (5 atoms, 4 bands): from 8 s (66 irreducible k-points) to 11 s (330 irreducible k-points) on 4 vCPUs (AMD EPYC), summing to 27 s.", "Together these used 16 vCPU-minutes."]}}